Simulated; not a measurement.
{"formula": "ZnS", "space_group": "P3m1", "property": "Raman spectrum", "method": {"name": "harmonic modes at Γ, from force constants, Born charges and Raman tensors by perturbation theory in r²SCAN, with Placzek's formula for a powder's areas at 532 nm and 300 K, off resonance", "program": "The DFT code, with our own scripts for the modes, their symmetries and their areas", "known_error": "In our tests on 40 insulators, half of 110 measured Raman lines were met within 1.4%, and nine in ten within 7%."}, "notes": ["Strongest means of largest area. Widths aren't calculated, and a narrow line may stand taller.", "Polar modes are given at their transverse frequencies, with only the Raman area that is scattered near those. Their longitudinal and oblique waves scatter at other frequencies, and are left out of the lines, the total and the shares.", "Stability away from Γ wasn't calculated.", "The remaining notes are on the crystal's structure and ground state.", "The gap in r²SCAN is typically 20 to 30% too narrow, by our tests."], "caution": "Some of these results are doubtful; see the notes after them.", "structure": {"cell": {"a": 3.809, "c": 43.626}, "sites": [["Zn", "1a", 0, 0, 0], ["Zn", "1a", 0, 0, 0.143], ["Zn", "1a", 0, 0, 0.286], ["Zn", "1a", 0, 0, 0.5715], ["Zn", "1a", 0, 0, 0.7144], ["Zn", "1b", "1/3", "2/3", 0.0714], ["Zn", "1b", "1/3", "2/3", 0.2145], ["Zn", "1b", "1/3", "2/3", 0.4287], ["Zn", "1b", "1/3", "2/3", 0.643], ["Zn", "1b", "1/3", "2/3", 0.8572], ["Zn", "1c", "2/3", "1/3", 0.3573], ["Zn", "1c", "2/3", "1/3", 0.5002], ["Zn", "1c", "2/3", "1/3", 0.7858], ["Zn", "1c", "2/3", "1/3", 0.9287], ["S", "1a", 0, 0, 0.0535], ["S", "1a", 0, 0, 0.1966], ["S", "1a", 0, 0, 0.3395], ["S", "1a", 0, 0, 0.625], ["S", "1a", 0, 0, 0.7679], ["S", "1b", "1/3", "2/3", 0.125], ["S", "1b", "1/3", "2/3", 0.2681], ["S", "1b", "1/3", "2/3", 0.4823], ["S", "1b", "1/3", "2/3", 0.6966], ["S", "1b", "1/3", "2/3", 0.9108], ["S", "1c", "2/3", "1/3", 0.4108], ["S", "1c", "2/3", "1/3", 0.5537], ["S", "1c", "2/3", "1/3", 0.8393], ["S", "1c", "2/3", "1/3", 0.9822]], "relaxed_in": "r²SCAN", "starting_structure": "a calculated one from the Materials Project"}, "values": {"lines_allowed_by_symmetry": 54, "strongest_line_cm-1": null, "strongest_line_percent_of_area": null, "strongest_line_efficiency_1e-9_per_cm_per_sr": null, "total_efficiency_1e-9_per_cm_per_sr": null, "lines": [{"frequency_cm-1": 20, "symmetry": "E", "area_percent_of_strongest": null, "kinetic_energy_and_motion": "Zn 68%, S 32%"}, {"frequency_cm-1": 52, "symmetry": "E", "area_percent_of_strongest": null, "kinetic_energy_and_motion": "Zn 71%, S 29%"}, {"frequency_cm-1": 72, "symmetry": "E", "area_percent_of_strongest": null, "kinetic_energy_and_motion": "Zn 76%, S 24%"}, {"frequency_cm-1": 272, "symmetry": "A1", "area_percent_of_strongest": null, "kinetic_energy_and_motion": "S 67%, Zn 33%; stretches Zn–S"}, {"frequency_cm-1": 274, "symmetry": "E", "area_percent_of_strongest": null, "kinetic_energy_and_motion": "S 67%, Zn 33%; stretches Zn–S"}, {"frequency_cm-1": 275, "symmetry": "E", "area_percent_of_strongest": null, "kinetic_energy_and_motion": "S 69%, Zn 31%; stretches Zn–S"}, {"frequency_cm-1": 278, "symmetry": "E", "area_percent_of_strongest": null, "kinetic_energy_and_motion": "S 71%, Zn 29%; stretches Zn–S"}, {"frequency_cm-1": 280, "symmetry": "E", "area_percent_of_strongest": null, "kinetic_energy_and_motion": "S 73%, Zn 27%; stretches Zn–S"}, {"frequency_cm-1": 342, "symmetry": "A1", "area_percent_of_strongest": null, "kinetic_energy_and_motion": "S 69%, Zn 31%; stretches Zn–S"}, {"frequency_cm-1": 342, "symmetry": "A1", "area_percent_of_strongest": null, "kinetic_energy_and_motion": "S 69%, Zn 31%; stretches Zn–S"}], "other_lines_cm-1": [20, 38, 38, 45, 45, 52, 62, 62, 68, 68, 71, 71, 88, 88, 126, 126, 156, 156, 178, 179, 192, 192, 196, 274], "optical_modes_by_where_symmetry_allows_them": {"Raman and infrared": "27A1 + 27E"}, "mean_electronic_permittivity": 5.42}, "measured": ["Measured on ZnS (sphalerite, F-43m): electronic permittivity 5.2.", "Measured on ZnS (zinc blende, F-43m): electronic permittivity 5.1."], "ground_state": {"method": "r²SCAN", "program": "dft", "energy_above_hull_meV_per_atom": 0, "magnetic_order": "none"}, "notes_on_the_results": {"notes": ["Of the 54 lines, 10 are described in full, and 20 of the highest aren't listed at all.", "The program's own bound on the numerical error of the Raman tensors, in r²SCAN, stayed over a quarter of their largest entry on the meshes that were tried. So the lines' areas are unsettled, and nothing that rests on them counts as a value.", "Its lines under 50 cm⁻¹ aren't counted among the strongest, in the shares or in the efficiencies. They lie close to the laser's own line, and their areas go nearly as the inverse square of an unsure frequency. As calculated, and in percent of the strongest line above 50 cm⁻¹, those areas are under 1 at 20, under 1 at 20, 3 at 38, 28 at 38, under 1 at 45 and under 1 at 45 cm⁻¹.", "By the unsettled areas, the line of largest area above 50 cm⁻¹, at 275 cm⁻¹ and of symmetry E, has an efficiency of 9.90 × 10⁻⁹ per cm and steradian, and 25% of the area of all the transverse lines above 50 cm⁻¹. Together, they have 40.3 in the same unit.", "The Raman tensors hadn't settled with the k-points and the real-space grids. The DFT code bounds their error by 149% of the largest entry, and a strength goes as their square.", "With a least direct gap of only 2.73 eV in r²SCAN, the Raman strengths are rough, and in our test a gap of 1.2 eV gave ZnO the wrong strongest line. They grow fast as a gap narrows, so any error in the gap shows in them, and a laser of 2.33 eV that is near the real gap, or above it, gives other strengths, by resonance."]}, "run_times": {"this_property": ["r²SCAN DFPT Γ-point phonons, permittivity and Born charges with their ground state (28 atoms, 49 k-points, 144-point k-mesh for the field's response in a reduced basis): 22 min on 16 vCPUs (AMD EPYC).", "r²SCAN DFPT Raman tensors and χ⁽²⁾ with their ground state, 2 runs (28 atoms, 36 k-points, 144-point k-mesh for the field's response in a reduced basis): 45 to 46 min each on 32 vCPUs.", "Together these used 54 vCPU-hours."]}}